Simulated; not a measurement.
{"formula": "Ba2NiN2", "space_group": "I4/mmm", "property": "magnetic ground state among collinear orders", "method": {"name": "r²SCAN", "program": "dft", "known_error": "On insulators without a U in our tests, it told rightly whether a magnet has a net moment or is an antiferromagnet in 124 of 135, missed measured ordered moments by 0.4 μB on average, and gave an order to 9 of 22 that really have none. Its competing phases and elements may have used any of our builds. Put on one zero, their energies agreed within 0.13 meV per atom in nine of ten, but about one magnetic run in fifty ended in another state."}, "notes": ["The moments are spins alone, and a site's is that within a sphere whose radius is about 0.4 of its atom's shortest bond."], "caution": "Some of these results are doubtful; see the notes after them.", "structure": {"cell": {"a": 4.088, "c": 12.814}, "sites": [["Ba", "4e", 0, 0, 0.3541], ["Ni", "2a", 0, 0, 0], ["N", "4e", 0, 0, 0.1356]], "relaxed_in": "r²SCAN", "starting_structure": "a calculated one from the Alexandria database"}, "values": {"magnetic_order": "antiferromagnetic", "kind_of_order_is_decided_in_this_method": false, "net_moment_μB_per_formula_unit": 0.0, "site_moments_μB": {"Ni": [1.03, -1.03], "N": [0.28, -0.28]}, "list_of_orders": [{"order": "the ground state's order (spins opposed in half of the Ni–Ni pairs at 4.10 Å and half at 7.01 Å)", "energy_meV_per_magnetic_atom": -43}, {"order": "spins opposed in all of the Ni–Ni pairs at 4.10 Å and half at 7.01 Å", "energy_meV_per_magnetic_atom": -12.9}, {"order": "parallel spins", "energy_meV_per_magnetic_atom": 0}, {"order": "spins opposed in none of the Ni–Ni pairs at 4.10 Å and all at 7.01 Å", "energy_meV_per_magnetic_atom": 1.5}]}, "ground_state": {"method": "r²SCAN", "program": "dft", "energy_above_hull_meV_per_atom": 0}, "notes_on_the_results": {"notes": ["By their coarse meshes of k-points, the list's energies can be several meV off.", "The magnetic order is undecided, since the states that were compared may fill their orbitals differently. The values are for the one that ends lowest. Spins are opposed in half of the Ni–Ni pairs at 4.09 Å and in all at 5.78 Å. The spins form alternating (101) layers, 3.9 Å apart.", "This is the lowest state found from five collinear starts. The list's distances and energies, per Ni, are from rougher runs with fewer k-points, on the structure relaxed from parallel spins. With the two compared states relaxed and with the full k-points, this state lies 44 meV per Ni below parallel spins. The list leaves out the state without moments, which lies at +516.", "This order drops a symmetry axis through the Ni ions, whose partly filled d level can then take a filling of its orbitals that parallel spins may have missed. So its difference from parallel spins may not be a coupling of the spins, and the order is in doubt.", "Without a U, the gap in r²SCAN of a compound with moments on an open d shell can be several times too narrow."]}}